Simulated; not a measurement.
{"formula": "RbMnTiCl6", "space_group": "C2/c", "property": "effective masses", "method": {"name": "r²SCAN+U+rVV10 without spin–orbit coupling or phonons, as the bare bands' conductivity masses, averaged over each edge's carriers at 300 K", "program": "The DFT code and BoltzTraP2 26.3.1"}, "notes": ["A carrier's mass is the harmonic mean over directions.", "The distance to the next band is the least at one k-point, among the states within 0.1 eV of the edge.", "A density-of-states mass is that of one band with both spins which would hold as many carriers.", "The moments are held in their order, which a real crystal may have lost at 300 K. Another order, even of nearly the same energy, can halve or double a heavy mass.", "Values are capped at 50 mₑ. A heavier mass is only rough, and the interpolation's noise can make it far too light.", "These masses can depend strongly on the U, and with the same U two codes differed by a quarter in one of our tests. Real carriers in such a crystal may hop as small polarons, which are left out.", "Coordinates of k are in the reciprocal axes of the conventional cell.", "The remaining notes are on the crystal's structure and ground state.", "The crystal's structure is within 0.1 Å of space group P-31c.", "In our tests on five chlorides and bromides, the gap in r²SCAN with a U was up to 1.5 eV too narrow.", "r²SCAN+U+rVV10 can choose the wrong magnetic order, or give one to a crystal that really has none.", "With a U, an order of the d orbitals can distort a crystal far more than it really does."], "caution": "Some of these results are doubtful; see the notes after them.", "values": {"electron_mass_mₑ": 19, "electron_masses_by_direction_mₑ": {"at 2° from the normal to the bc plane": 7.5, "at 2° from c": "over 50", "along b": "over 50"}, "electron_density_of_states_mass_mₑ": 10, "effective_density_of_conduction_states_at_300_K_per_cm3": 8.5e+20, "conduction_bottom_at": "near k = (0.49, 0.11, 0.34)", "distance_to_the_next_conduction_band_of_its_spin_eV": 0.0, "distance_to_the_conduction_bottom_of_the_other_spin_eV": 0.66, "hole_mass_mₑ": 7.8, "hole_masses_by_direction_mₑ": {"along a": 2.9, "normal to the ab plane": 32, "along b": "over 50"}, "hole_density_of_states_mass_mₑ": 7.6, "effective_density_of_valence_states_at_300_K_per_cm3": 5.3e+20, "valence_top_at": "zone-boundary point k = (0.5, 0.5, −0.5)", "distance_to_the_next_valence_band_of_its_spin_eV": 0.0, "distance_to_the_valence_top_of_the_other_spin_eV": 1.92}, "structure": {"cell": {"a": 6.483, "b": 11.2, "c": 14.295, "beta": 90.27}, "sites": [["Rb", "4a", 0, 0, 0], ["Mn", "4e", 0, 0.3297, 0.25], ["Ti", "4e", 0, 0.6663, 0.25], ["Cl", "8f", 0.1299, 0.4957, 0.8477], ["Cl", "8f", 0.1763, 0.1884, 0.8481], ["Cl", "8f", 0.195, 0.1838, 0.3506]], "relaxed_in": "r²SCAN+U+rVV10 (U = 1.7 eV on Mn and 1.4 eV on Ti)", "starting_structure": "a calculated one from the Alexandria database"}, "ground_state": {"method": "r²SCAN+U+rVV10", "program": "dft", "energy_above_hull_meV_per_atom": 22, "magnetic_order": "ferromagnetic", "kind_of_order_is_decided_in_this_method": false}, "notes_on_the_results": {"notes": ["Electrons, whose edge lies at a point near k = (0.49, 0.11, 0.34): 7.53 mₑ at 2° from the normal to the bc plane, 60 at 2° from c and 100 along b, with a harmonic mean of 18.8. Their density-of-states mass, that of one band with both spins which would hold as many carriers as all their valleys do, is 10.5 mₑ. At the edge's own wavevector, the next band of its spin lies 0.04 eV higher. Among the states within 0.1 eV of the edge, that vertical distance falls to zero. The other spin's edge lies about 0.66 eV higher.", "The valence band comes within 0.02 eV of its top at a point near k = (0.49, 0.11, 0.34) too.", "Holes, whose edge lies at the zone-boundary point k = (0.5, 0.5, −0.5): 2.88 mₑ along a, 32.5 normal to the ab plane and 250 along b, with a harmonic mean of 7.85. Their band comes within 0.02 eV of that edge at a point near k = (0.49, 0.11, 0.34), where the gap counts as direct. Their density-of-states mass, that of one band with both spins which would hold as many carriers as all their valleys do, is 7.60 mₑ. At the edge's own wavevector, the next band of its spin lies 0.03 eV lower. Among the states within 0.1 eV of the edge, that vertical distance falls to zero. The other spin's edge lies about 1.92 eV lower.", "The remaining notes are on the crystal's structure and ground state.", "The crystal's relaxation began in space group P-31c with 18 atoms in the primitive cell, and didn't keep that symmetry.", "The magnetic order is undecided, since the lowest states are too close to rank with confidence."], "on_the_method": {"known_error": "We have no test on magnets or on bands as narrow as its electrons' and holes', whose masses depend strongly on the functional and the U, and whose real carriers often hop as small polarons."}}, "run_times": {"this_property": ["r²SCAN+U+rVV10 single point with band energies, 5 runs (18 atoms, 96 k-points, spin-polarised): from 20 s (bands at 2 k-points) to 2.5 min (bands at 215 k-points) on 16 vCPUs, summing to 7.6 min.", "BoltzTraP2, band interpolation and Boltzmann transport (18 atoms, 6 bands, 230 irreducible k-points): 4 s on 4 vCPUs (AMD EPYC).", "Together these used 2.0 vCPU-hours."]}}